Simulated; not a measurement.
{"formula": "Au5Bi2Sb2", "space_group": "C2/m", "property": "Bader charges", "method": {"name": "r²SCAN+rVV10, with Bader's analysis of the density", "program": "our DFT code", "known_error": "In our tests on over 100 crystals, our DFT code's and VASP's mean charges of an element differed by 0.01 e in the median, and by about 0.3 e at most, in perchlorates, where our DFT code's match a calculation with all the electrons."}, "notes": ["Sites are numbered by element in the order of the structure's list, and are given only where an element's atoms differ by 0.05 e or more.", "A Bader charge is not an oxidation state: in a salt it's usually smaller, and in an alloy it also counts how the atoms share the space.", "Our own script averages the atoms' charges, and gives any maximum of the density on a bond between two like atoms of a non-metal or metalloid to those atoms.", "Electrons between the atoms, as in an electride, count as an atom's unless the density has a maximum there.", "The values leave out spin–orbit coupling."], "caution": "The crystal's structure or ground state is in some doubt; see the notes after the results.", "structure": {"cell": {"a": 13.434, "b": 4.267, "c": 8.025, "beta": 108.07}, "sites": [["Au", "2a", 0, 0, 0], ["Au", "4i", 0.1725, 0, 0.7303], ["Au", "4i", 0.3215, 0, 0.5287], ["Bi", "4i", 0.3549, 0, 1.0251], ["Sb", "4i", 0.0556, 0, 0.3571]], "relaxed_in": "r²SCAN+rVV10", "starting_structure": "a calculated one from the Alexandria database"}, "values": {"mean_charges_e": {"Au": -0.44, "Bi": 0.58, "Sb": 0.52}, "charges_of_unlike_sites_e": {"Au1": -0.63, "Au2": -0.44, "Au3": -0.33}, "mean_basin_volumes_Å3": {"Au": 23.7, "Bi": 26.2, "Sb": 23.9}}, "ground_state": {"method": "r²SCAN+rVV10", "program": "our DFT code", "energy_above_hull_meV_per_atom": 89, "magnetic_order": "none"}, "notes_on_the_results": {"notes": ["The remaining notes are on the crystal's structure and ground state.", "The crystal's relaxation moved far from the starting structure."]}, "run_times": {"this_property": ["Our DFT code, r²SCAN+rVV10 single point with Bader charges (9 atoms, 450 k-points): 22 s on 16 vCPUs (AMD EPYC)."]}}